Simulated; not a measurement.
{"material": "amorphous Hf₅₁Zr₄₉ oxynitride with 5% N", "family": "amorphous high-κ oxides", "design": {"base": "Hf", "second": "Zr", "second_percent": 49, "third": null, "third_percent": 0, "fourth": null, "fourth_percent": 0, "nitrogen": 5}, "nominal_atomic_percent": {"Hf": 17.28, "N": 3.31, "O": 62.81, "Zr": 16.6}, "method": "One cell of this glass, which learned potentials quenched from the melt and DFT then relaxed. One cell's values scatter about the glass's. Springs kept the hot anions from pairing. So fast a quench leaves more disorder than a real glass has, and the composition may really crystallise or unmix. VASP then calculated the cells in r²SCAN+rVV10 at one k-point, without spin. A cell counts as relaxed if no force is over 0.15 eV/Å. A learned potential proposes how the ions follow a strain or a field, and directions in which it slides are pinned. That can leave one cell's modulus a fifth too high. The moduli are Voigt's averages, an upper bound. Neighbours are counted within 1.32 times the cation's usual distance to its three nearest anions, and their means are over the cations. The mean bond length averages each kind of bond's median. The formation energy is from the elements' crystals and molecules, whose runs had their own cutoff and k-meshes, with no correction. The electrons' responses are plain r²SCAN's. The spectrum is of independent electrons on a finer mesh, with the empty bands raised by HSE06's shift. Tauc's line is fitted where α is 30,000 to 200,000 per cm, and no gap is given where it ends well below the cells' lowest transitions. The index is at 633 nm, from ε∞ in a finite field, with that spectrum's dispersion.", "check_against_measurements": {"summary": "Against measurements on dense films and bulk glasses of oxides and oxynitrides, this method's mean error, and its root-mean-square error in a change, were: density 1% low and 5% (45 cases); Young's modulus 18% low and 21% (29 cases); index 1% high and 3% (34 cases); dielectric constant κ 3% low and 37% (76 cases); Tauc gap 13% low and 23% (31 cases, and 1 with no value). Over amorphous materials of all sorts, they were 1% high and 2% for 50 bond lengths, and 1% high and 13% for 53 coordination numbers. No formation energy or thermal conductivity was compared.", "properties": {"density": {"bar": "met", "least_change_taken_as_resolved": "12%"}, "Young's modulus": {"bar": "missed, with an error in a change of 21% (23% among films), against a bar of 11% and 64% for predicting no change", "least_change_taken_as_resolved": "26%"}, "refractive index": {"bar": "missed, with an error in a change of 4.1% among films, against a bar of 3.5% and 19% for predicting no change", "least_change_taken_as_resolved": "7%"}, "dielectric constant κ": {"bar": "missed, with an error in a change of 37% (45% among films), against a bar of 15% and 90% for predicting no change", "least_change_taken_as_resolved": "57%"}, "Tauc gap": {"bar": "missed, with an error in a change of 23%, against a bar of 9% and 39% for predicting no change", "least_change_taken_as_resolved": "26%"}, "mean bond length": {"bar": "missed, with an error in a change of 2.7% among films, against a bar of 2% and 22% for predicting no change", "least_change_taken_as_resolved": "4%"}, "mean coordination number": {"bar": "missed, with an error in a change of 13% (15% among films), against a bar of 10% and 69% for predicting no change", "least_change_taken_as_resolved": "17%"}}}, "known_limit": "In the comparison with measurements, five of nine films with much La or Zr had a calculated κ of 1.6 to 1.8 times the measured one, though two of LaLuO₃ had a third too little. So a rise in κ that comes from adding either may not be real.", "atoms_in_the_cell": {"Hf": 17, "N": 2, "O": 63, "Zr": 16}, "density_g_per_cm3": 6.9, "mean_coordination": 6.152, "mean_bond_length_angstrom": 2.107, "formation_energy_ev_per_atom": -3.563, "failures": ["It gave no elastic constants. They came out unstable, which this method's noise can cause."], "structure_from_the_learned_potential": {"cubic_cell_side_angstrom": 11.025, "positions_angstrom": {"Hf": [[0.191, 3.291, 1.619], [2.202, 6.549, 4.238], [6.518, 2.322, 6.026], [9.684, 3.543, 7.798], [4.63, 4.292, 3.307], [6.741, 7.375, 10.766], [0.885, 8.42, 1.703], [1.689, 3.526, 9.746], [3.598, 3.675, 6.347], [4.777, 2.761, 0.673], [7.776, 11.015, 8.637], [8.171, 4.939, 2.534], [10.704, 9.568, 6.815], [6.392, 7.105, 4.89], [0.511, 6.251, 7.351], [3.979, 1.126, 8.527], [5.39, 10.371, 10.574]], "N": [[2.237, 7.95, 0.023], [0.674, 10.835, 8.286]], "O": [[0.15, 4.964, 8.893], [2.501, 5.442, 7.141], [3.346, 8.143, 8.236], [5.079, 7.021, 6.528], [7.654, 3.454, 7.224], [9.621, 10.448, 5.214], [1.323, 4.338, 2.794], [1.608, 10.026, 2.667], [2.67, 7.151, 2.353], [6.645, 9.303, 9.436], [8.205, 8.191, 4.851], [9.041, 9.544, 7.937], [5.826, 9.226, 5.483], [0.393, 8.043, 8.514], [10.772, 7.729, 6.06], [7.639, 5.595, 4.603], [4.63, 6.378, 3.796], [5.306, 3.681, 5.115], [10.688, 2.602, 6.153], [0.362, 9.874, 10.794], [9.469, 4.067, 1.135], [3.419, 10.761, 7.206], [6.003, 6.294, 9.191], [6.396, 4.061, 2.413], [6.085, 3.449, 10.43], [6.516, 7.661, 2.919], [4.823, 1.934, 6.864], [8.702, 4.289, 9.427], [5.721, 0.85, 0.874], [10.169, 9.558, 2.513], [0.697, 2.1, 0.061], [8.999, 10.734, 10.293], [2.954, 4.61, 4.62], [5.697, 8.933, 0.813], [4.84, 6.677, 0.616], [3.083, 5.133, 9.695], [9.83, 4.384, 3.803], [3.401, 2.297, 10.333], [4.399, 9.89, 2.998], [2.7, 8.124, 5.303], [0.304, 2.478, 8.636], [0.705, 5.53, 5.314], [9.088, 6.731, 2.77], [0.978, 10.794, 5.592], [7.776, 5.88, 0.654], [2.633, 2.608, 7.945], [6.642, 1.16, 4.423], [0.995, 4.724, 0.265], [10.579, 7.349, 0.359], [0.458, 7.264, 3.435], [2.202, 2.373, 5.43], [7.348, 10.288, 3.091], [7.306, 0.496, 6.744], [8.685, 7.026, 9.568], [4.485, 2.192, 2.728], [8.22, 8.617, 0.531], [9.774, 5.355, 6.766], [5.002, 4.404, 7.713], [5.89, 0.804, 9.157], [3.55, 10.556, 9.891], [9.07, 1.562, 8.623], [0.164, 1.868, 3.159], [3.745, 4.326, 1.441]], "Zr": [[7.607, 10.274, 5.131], [0.745, 3.594, 4.549], [9.788, 6.38, 4.705], [1.138, 1.385, 6.9], [1.941, 9.178, 9.527], [2.878, 6.046, 0.458], [9.715, 5.623, 10.678], [8.38, 8.619, 2.486], [6.733, 4.415, 8.923], [4.022, 8.976, 6.441], [4.63, 8.001, 2.288], [4.148, 6.238, 8.188], [0.209, 10.896, 3.69], [9.673, 8.744, 10.053], [5.536, 0.427, 2.865], [10.685, 0.773, 9.798]]}}, "structure_relaxed_by_dft": {"cubic_cell_side_angstrom": 11.0, "positions_angstrom": {"Hf": [[0.193, 3.32, 1.633], [2.174, 6.505, 4.216], [6.528, 2.332, 6.008], [9.694, 3.513, 7.78], [4.61, 4.282, 3.311], [6.704, 7.366, 10.75], [0.876, 8.405, 1.682], [1.709, 3.501, 9.733], [3.609, 3.676, 6.34], [4.817, 2.795, 0.7], [7.772, 10.989, 8.617], [8.128, 4.917, 2.511], [10.674, 9.517, 6.791], [6.363, 7.093, 4.879], [0.516, 6.224, 7.318], [3.998, 1.164, 8.53], [5.389, 10.363, 10.558]], "N": [[2.236, 7.946, 0.021], [0.648, 10.782, 8.287]], "O": [[0.176, 4.926, 8.851], [2.512, 5.437, 7.107], [3.34, 8.164, 8.197], [5.041, 7.03, 6.497], [7.669, 3.452, 7.199], [9.601, 10.402, 5.193], [1.301, 4.401, 2.808], [1.617, 10.0, 2.653], [2.634, 7.139, 2.34], [6.636, 9.272, 9.427], [8.179, 8.151, 4.839], [9.007, 9.506, 7.905], [5.81, 9.221, 5.481], [0.402, 8.02, 8.472], [10.725, 7.688, 6.034], [7.583, 5.561, 4.553], [4.582, 6.371, 3.793], [5.311, 3.688, 5.105], [10.689, 2.569, 6.143], [0.359, 9.845, 10.79], [9.439, 4.057, 1.126], [3.353, 10.793, 7.196], [5.997, 6.308, 9.156], [6.342, 4.018, 2.316], [6.08, 3.449, 10.363], [6.482, 7.633, 2.91], [4.839, 1.945, 6.868], [8.712, 4.252, 9.408], [5.687, 0.86, 0.896], [10.144, 9.546, 2.505], [0.712, 2.107, 0.089], [8.967, 10.697, 10.278], [2.94, 4.57, 4.607], [5.657, 8.919, 0.817], [4.817, 6.663, 0.606], [3.076, 5.135, 9.665], [9.788, 4.339, 3.775], [3.429, 2.32, 10.32], [4.381, 9.856, 3.058], [2.657, 8.094, 5.292], [0.335, 2.44, 8.625], [0.693, 5.49, 5.303], [9.053, 6.696, 2.745], [0.984, 10.735, 5.591], [7.745, 5.857, 0.633], [2.643, 2.625, 7.938], [6.666, 1.183, 4.401], [0.984, 4.726, 0.26], [10.548, 7.328, 0.357], [0.434, 7.242, 3.429], [2.231, 2.344, 5.428], [7.312, 10.253, 3.087], [7.3, 0.512, 6.727], [8.666, 6.997, 9.528], [4.455, 2.2, 2.755], [8.195, 8.584, 0.537], [9.744, 5.328, 6.751], [5.007, 4.421, 7.69], [5.906, 0.801, 9.145], [3.553, 10.553, 9.864], [9.065, 1.556, 8.611], [0.207, 1.878, 3.159], [3.715, 4.321, 1.449]], "Zr": [[7.587, 10.257, 5.123], [0.764, 3.549, 4.55], [9.751, 6.341, 4.69], [1.186, 1.345, 6.909], [1.943, 9.184, 9.491], [2.845, 6.026, 0.459], [9.695, 5.591, 10.646], [8.364, 8.591, 2.493], [6.753, 4.437, 8.882], [3.978, 8.991, 6.398], [4.586, 7.99, 2.288], [4.144, 6.248, 8.176], [0.225, 10.869, 3.683], [9.642, 8.712, 10.021], [5.506, 0.436, 2.887], [10.666, 0.769, 9.812]]}}, "run_times": ["melt and quench on the learned potential PET-MAD-S 1.6 (with VASP's single points, to correct its pressure), 6 runs (98 to 103 atoms): 6,238 to 14,722 s each on 4 vCPUs (AMD EPYC).", "r²SCAN+rVV10 relaxation in VASP, 6 runs (98 to 103 atoms): 304 to 861 s each on 16 vCPUs (AMD EPYC, Intel Xeon).", "r²SCAN response to a field in VASP, 4 runs (98 to 103 atoms): 1,084 to 2,545 s each on 16 vCPUs (AMD EPYC, Intel Xeon).", "r²SCAN+rVV10 force constants in VASP, 4 runs (98 to 103 atoms): 503 to 766 s each on 16 vCPUs (AMD EPYC, Intel Xeon).", "r²SCAN+rVV10 elastic constants in VASP, 5 runs (98 to 103 atoms): 775 to 1,563 s each on 16 vCPUs (AMD EPYC).", "HSE06 levels in VASP, 4 runs (98 to 103 atoms): 174 to 415 s each on 16 vCPUs (AMD EPYC, Intel Xeon).", "r²SCAN optical spectrum in VASP, 4 runs (98 to 103 atoms): 712 to 1,142 s each on 16 vCPUs (AMD EPYC).", "r²SCAN+rVV10 elastic constants in VASP, with no result: 1,278 s on 16 vCPUs (AMD EPYC)."]}